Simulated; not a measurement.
{"formula": "CaAg2CrF8", "space_group": "P2/m", "property": "band gap", "method": {"name": "HSE06, without phonons or spin–orbit coupling", "program": "dft", "known_error": "In our tests on 44 magnetic insulators of 3d metals, HSE06 missed the measured gap, mostly an edge of absorption, by 0.7 eV on average, and was usually too wide."}, "notes": ["The least direct gap is taken within one spin.", "HSE06 can hold up moments and open a false gap in a compound that is really a metal, as many with one d electron or a mixed valence are.", "Coordinates of k are in the reciprocal axes of the conventional cell.", "The remaining notes are on the crystal's structure and ground state.", "r²SCAN+U can choose the wrong magnetic order, or give one to a crystal that really has none."], "caution": "The crystal's structure or ground state is in some doubt; see the notes after the results.", "values": {"band_gap_eV": 0.64, "gap_type": "indirect", "valence_top_at": "zone-boundary point k = (0, 0.5, 0)", "conduction_bottom_at": "zone-boundary point k = (0, 0.5, 0.5)", "least_direct_gap_eV": 0.8, "least_direct_gap_at": "zone-boundary point k = (0, 0.5, 0)", "sizes_of_the_largest_moments_within_atomic_spheres_μB": {"Cr": 2.42, "Ag": 0.33, "F": 0.11}}, "structure": {"cell": {"a": 4.779, "b": 6.753, "c": 5.305, "beta": 94.91}, "sites": [["Ag", "2i", 0, 0.2631, 0], ["Ca", "1g", 0.5, 0, 0.5], ["Cr", "1h", 0.5, 0.5, 0.5], ["F", "2m", 0.1119, 0, 0.237], ["F", "2n", 0.1605, 0.5, 0.2813], ["F", "4o", 0.3743, 0.2868, 0.7013]], "relaxed_in": "r²SCAN+U (U = 1 eV on Cr)", "starting_structure": "a calculated one from the Alexandria database"}, "ground_state": {"method": "r²SCAN+U", "program": "dft", "energy_above_hull_meV_per_atom": 48, "band_gap_eV": 0.09, "magnetic_order": "ferrimagnetic", "kind_of_order_is_decided_in_this_method": false}, "notes_on_the_results": {"notes": ["Both edges belong to the majority spin.", "The remaining notes are on the crystal's structure and ground state.", "The magnetic order is undecided, since the lowest states are too close to rank with confidence.", "The gap depends on the order: in r²SCAN+U and on the same k-points, another state, with opposed spins and no net moment, has a gap that is 0.10 eV wider."]}, "run_times": {"this_property": ["HSE06 single point with band energies, 3 runs (12 atoms, 45 k-points, bands at 7 k-points, spin-polarised): 23 to 31 s each on 16 vCPUs (AMD EPYC), summing to 82 s.", "PBEsol+U single point, 2 runs (12 atoms, 20 k-points, spin-polarised): 8 s each on 4 vCPUs (AMD EPYC).", "PBEsol+U search for the lowest filling of the orbitals (12 atoms, 20 k-points, spin-polarised, light settings): 13 s on 4 vCPUs (AMD EPYC).", "Together these used 24 vCPU-minutes."]}}